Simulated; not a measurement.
{"material": "amorphous Ti₇₅La₂₅ oxide", "nominal_atomic_percent": {"La": 8.7, "O": 65.22, "Ti": 26.09}, "how_its_cells_were_made": "The learned potential PET-MAD-S 1.6 cooled 6 melts of about 100 atoms (starting temperature 3300 to 3700 K) at 73 to 80 K/ps, with its pressure corrected to DFT's, to 45% of their starting temperature, and then to 300 K in a few ps. VASP, in r²SCAN+rVV10 without spin, then relaxed each glass's atoms and volume at 0 K. Springs kept the hot anions from pairing. So fast a quench leaves more disorder than a real glass has, and the composition may really crystallise or unmix.", "cell": "Number 4 of 6. One cell's values scatter about the glass's.", "atoms_in_the_cell": {"La": 8, "O": 64, "Ti": 26}, "structure": {"method": "A learned potential's quench, last relaxed in r²SCAN+rVV10 by our DFT code.", "cubic_cell_side_angstrom": 10.746, "positions_angstrom": {"La": [[0.38, 8.23, 7.11], [4.35, 7.56, 4.66], [6.91, 8.49, 8.91], [5.83, 4.89, 9.97], [7.58, 8.29, 2.14], [7.53, 5.71, 5.89], [3.82, 8.7, 0.83], [1.11, 2.92, 0.41]], "O": [[2.03, 1.67, 9.02], [6.61, 7.96, 5.48], [8.86, 7.62, 6.73], [8.7, 4.43, 10.3], [5.36, 3.46, 3.22], [9.98, 10.18, 1.54], [2.89, 10.07, 2.71], [4.6, 4.87, 1.31], [0.13, 2.0, 7.26], [1.86, 10.16, 0.19], [3.58, 1.66, 4.08], [1.13, 1.32, 2.37], [7.47, 6.09, 8.55], [8.36, 8.74, 10.69], [1.7, 10.32, 7.57], [2.87, 8.13, 6.72], [6.1, 2.79, 0.6], [7.95, 9.99, 3.91], [5.32, 4.23, 5.78], [7.06, 5.97, 1.08], [7.7, 0.48, 1.38], [1.9, 5.48, 0.42], [4.76, 0.87, 1.58], [0.66, 3.53, 4.54], [3.7, 1.06, 7.23], [4.85, 6.35, 7.07], [0.89, 8.49, 2.47], [4.94, 7.13, 9.78], [9.26, 4.38, 7.39], [2.23, 7.8, 9.44], [2.85, 5.63, 8.38], [5.42, 1.16, 9.25], [6.25, 1.15, 3.84], [8.6, 1.48, 6.84], [10.29, 9.71, 9.14], [1.25, 1.05, 5.22], [4.62, 3.67, 8.28], [6.21, 6.23, 3.72], [0.73, 5.54, 6.76], [7.26, 9.96, 7.04], [10.18, 3.84, 1.99], [7.73, 3.44, 4.95], [1.2, 5.74, 3.02], [10.55, 1.13, 10.32], [0.79, 7.28, 4.93], [3.0, 5.42, 5.17], [9.39, 1.66, 4.06], [9.04, 7.87, 4.01], [0.53, 4.29, 9.18], [9.89, 10.01, 5.91], [7.74, 0.41, 9.55], [2.29, 3.38, 6.85], [9.58, 6.62, 1.73], [9.65, 5.31, 4.5], [7.88, 4.14, 2.61], [3.53, 2.77, 10.69], [6.05, 1.78, 6.55], [5.33, 9.16, 2.85], [5.81, 9.65, 0.11], [2.64, 3.5, 2.39], [3.57, 6.98, 2.43], [4.23, 9.93, 5.22], [4.62, 9.18, 8.19], [10.46, 6.74, 9.11]], "Ti": [[0.37, 3.88, 7.45], [6.08, 2.71, 4.99], [8.85, 5.04, 1.29], [3.89, 4.74, 6.77], [3.56, 9.9, 6.93], [8.14, 8.86, 5.58], [9.47, 3.7, 3.77], [1.93, 2.23, 3.73], [0.99, 0.06, 9.41], [9.18, 10.38, 10.59], [1.95, 1.54, 6.87], [10.02, 1.01, 5.77], [7.9, 0.8, 3.19], [2.74, 5.42, 2.05], [1.47, 6.12, 9.51], [7.16, 0.89, 7.67], [9.15, 5.45, 8.86], [6.2, 0.69, 0.19], [1.17, 5.42, 4.96], [6.16, 4.99, 2.49], [3.78, 7.35, 8.31], [1.03, 10.22, 1.88], [4.57, 2.74, 1.6], [10.61, 7.25, 3.27], [3.92, 2.14, 8.95], [4.43, 10.69, 3.44]]}}, "density": {"method": "The volume that VASP's r²SCAN+rVV10 gave after the learned potential's quench.", "known_error": "It was 4% from the measured density (root mean square) in 45 oxide glasses and dense films.", "g_per_cm3": 4.52}, "thermal_conductivity": {"method": "Calculated by the harmonic theory of Allen and Feldman, in r²SCAN+rVV10 without spin, by our plane-wave PAW DFT code. That relaxed the cell's atoms again at its volume, to 0.003 eV/Å, and found its force constants by perturbation theory, at 500 eV and Γ. They were interpolated to 4×4×4 wavevectors, with the long-ranged forces of the Born charges. A mode's diffusivity sums its couplings to the others by the heat flux, and we gave that sum's delta function a Gaussian's standard deviation of 1.2 meV, which is four spacings of the lower half of the modes. The modes have Bose–Einstein statistics, and the structure is frozen at every temperature. Anharmonicity, the long free paths of sound waves, any electrons' heat and a film's interfaces are left out.", "known_error": "It usually reads low, and it failed its check on films. For about 55 bulk oxide glasses at room temperature, it gave a median 0.8 of the measured value, and 0.65 to 1.1 for eight in ten. About a quarter of those were measured as diffusivities, which we multiplied by our own heat capacities. For 19 oxide and nitride films the median was 0.8 too, but that range was 0.5 to 1.6, and it predicted the changes between one laboratory's films no better than assuming none. In–Zn and In–Ga–Zn oxides read 0.45 to 0.75, and no oxide of Hf or Zr could be checked. Other temperatures are nearly unchecked, and the cold values can be much lower still, as Si₃N₄'s was at 100 K.", "at_300_k_w_per_m_k": 0.938, "along_x_y_and_z_at_300_k_w_per_m_k": [0.948, 0.898, 0.968], "by_temperature_w_per_m_k": {"100 K": 0.443, "150 K": 0.632, "200 K": 0.77, "250 K": 0.868, "300 K": 0.938, "400 K": 1.03, "500 K": 1.07, "600 K": 1.1}}, "dielectric_response": {"method": "Perturbation theory in r²SCAN+rVV10 by our DFT code, on a shifted 2×2×2 mesh, with the ions' part from the harmonic modes at Γ. One soft mode can dominate that part in a cell.", "known_error": "These weren't themselves checked against measurements. In 356 oxide cells both constants were a median 2% above those of a method in VASP, whose static constant erred by about 25% against measured oxides. That one was 1.6 to 1.8 times too high for five of nine films with much La or Zr, and only 0.4 to 0.6 of the four highest measured constants, those of Nb₂O₅, SrTa₂O₆, LaLuO₃ and a bismuth borate.", "electronic_dielectric_constant": 4.93, "static_dielectric_constant": 26.5, "mean_born_charges_e": {"La": 4.45, "O": -2.57, "Ti": 4.96}}, "run_times": ["r²SCAN+rVV10 relaxation, perturbation theory with a field and Allen–Feldman sums in our DFT code (98 atoms): 687 s on 16 vCPUs (AMD EPYC)."]}